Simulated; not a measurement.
{"formula": "Rb2U2PuTe6", "space_group": "C2/m", "property": "altermagnetism and spin splitting", "method": {"name": "r²SCAN+rVV10", "program": "dft", "known_error": "Its classing of a given order agreed with a second analysis for all 137 antiferromagnets in our tests, so it is as sure as the calculated order and structure."}, "notes": ["The values leave out spin–orbit coupling.", "The remaining notes are on the crystal's structure and ground state.", "A partly filled 5f shell has several states in r²SCAN, and a calculation can end in one that is up to 0.1 eV per atom above the lowest, with another gap and another ranking of the magnetic orders.", "The moments on uranium and plutonium are the spins alone, without the orbital moment, which opposes the spin and is usually as large or larger. The real moments on uranium and plutonium, and their order, may be quite different, or they may vanish. With five 5f electrons plutonium's real moment is about 1 μB at most, and with six it is zero, so a larger spin here doesn't mean a larger real moment.", "r²SCAN+rVV10 can choose the wrong magnetic order, or give one to a crystal that really has none."], "caution": "The crystal's structure or ground state is in some doubt; see the notes after the results.", "values": {"is_altermagnet": false, "largest_spin_moment_within_a_sphere_μB": 4.97}, "structure": {"cell": {"a": 7.878, "b": 13.459, "c": 8.931, "beta": 106.79}, "sites": [["Rb", "4g", 0, 0.1655, 0], ["U", "4h", 0, 0.3326, 0.5], ["Pu", "2c", 0, 0, 0.5], ["Te", "4i", 0.2731, 0, 0.2988], ["Te", "8j", 0.2353, 0.1677, 0.7036]], "relaxed_in": "r²SCAN+rVV10", "starting_structure": "a calculated one from the Alexandria database"}, "ground_state": {"method": "r²SCAN+rVV10", "program": "dft", "energy_above_hull_meV_per_atom": 26, "magnetic_order": "antiferromagnetic"}, "notes_on_the_results": {"notes": ["In the calculated order, spins are parallel out to 7.88 Å, and opposed in all of the Pu–Pu pairs at 8.93 Å and in 4/5 of the U–U pairs at 8.94 Å. The real crystal's pattern can be another.", "It isn't an altermagnet, since a translation takes one spin's atoms to the other's, which makes the two spins' bands the same at every k-point. None of the orders that were searched is one.", "The remaining notes are on the crystal's structure and ground state.", "Relaxing the crystal in its magnetic order failed or led to another order, so its structure is not its own minimum.", "The ground state's band edges weren't searched for again with spin–orbit coupling, so its gap with that may be too wide.", "In r²SCAN+rVV10, a gap as narrow as this crystal's is often half the real one, or less."]}}